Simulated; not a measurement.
{"property": "adsorption energy", "adsorbate": "AlMe2Cl", "adsorbate_name": "chlorodimethylaluminium", "adsorbate_formula": "C2H6AlCl", "surface": "α-quartz SiO₂(0001) with 9.7 geminal silanols per nm²", "series": ["Adsorption of the methylaluminium chlorides on α-quartz SiO₂(0001) with 9.7 geminal silanols per nm², changing the number of Cl", "Adsorption of compounds of Al on α-quartz SiO₂(0001) with 9.7 geminal silanols per nm², changing the ligands", "Adsorption of AlMe2Cl on hydroxylated SiO₂, changing its form and face", "Adsorption of AlMe2Cl on α-quartz SiO₂(0001), changing how the surface is ended"], "definition": "The energy of the slab with one adsorbate, less those of the relaxed clean slab and the free adsorbate, so that a negative one means binding. It has no zero-point, thermal or spin–orbit term.", "method": "Plane-wave PAW DFT, with a dipole correction and Gaussian smearing of 0.01 eV, extrapolated to none. r²SCAN+rVV10 relaxed the slabs at a cutoff of 570 eV with the Γ point. rev-vdW-DF2, RPBE-D3, HSE06-D3 and ωB97M-V are self-consistent single points on those structures, at 510 eV (570 for ωB97M-V). D3 is the dftd3 library's, with zero damping for RPBE and Becke–Johnson damping for HSE06. The free adsorbate is in a box, at Γ, relaxed from a conformer that the learned potential OrbMol chose. The DFT code's cutoffs are the middle of a smooth edge, and its single points have its search for lower electronic states. The slab's runs have no spin, and that with the adsorbate was tested for a magnetic state.", "slab": "The slab was cut from the bulk crystal, with five planes of Si. Its lowest layers are held at the bulk's places, and their cut bonds are capped with OH. Its top was annealed with the learned potential PET-MAD-S 1.6, and r²SCAN+rVV10 then chose among several forms. Its cell has 35 Si, 84 O and 28 H, and one adsorbate on one side, which is 0.70 per nm².", "search": "The learned potential PET-MAD with D3 and another learned potential proposed poses from 240 starts and 48 further moves. DFT took a few steps in 10 trials, and went on to relax 4. The search was for the whole molecule, and didn't look for its reactions, whose products may lie much lower. Starts were put in contact, so a barrier may lie between the gas and a structure here.", "known_errors": "Against 14 measured energies of small molecules on hydroxylated silica, r²SCAN+rVV10 failed our check. It missed them by 0.51 eV on average (95% of their mean), mostly binding too strongly, and changes between like cases by 0.30 eV (326%). The other methods' errors in the energies were 83% in rev-vdW-DF2, 78% in RPBE-D3, 101% in HSE06-D3 and 93% in ωB97M-V. All but one of those cases set a powder against the best site of a small patch of glass, which has deep hollows and strained Si. They leave out additions across a Si–O bond, by a rule made after the first results. On quartz, the one crystal, r²SCAN+rVV10's error was 5%. None of those adsorbates had Al or Cl. In 76 adsorptions of molecules on silicon and, less often, its oxide and nitride, mostly weak ones, the mean differences from our values corrected to CCSD(T) were 8% (0.05 eV) for r²SCAN+rVV10, 10% for rev-vdW-DF2, 12% for ωB97M-V, 15% for RPBE-D3 and 17% for HSE06-D3. In 70 random cases, two searches that were at least as thorough as this one differed by over 0.05 eV in five (by up to 1.2 eV, or about 50%), and in a sixth only one of them found a minimum with the molecule whole. So a lower structure is missed in a few per cent or more. In 25 cases, 1.3 to 2 times the area moved the energy by 0.02 eV on average (1%), and 0.19 at most. In 27 cases on nine crystalline faces, a slab half as thick again moved it by 0.01 eV on average (1%) and 0.08 at most, but on rutile TiO₂(110) the thickness moved it by up to 0.3 eV (12%).", "notes": ["The energies count from a single molecule, but its vapour can be largely dimers or larger clusters, from which it would bind less strongly."], "adsorption_energy_eV": {"r²SCAN+rVV10": -1.34, "rev-vdW-DF2": -1.14, "RPBE-D3": -0.99, "HSE06-D3": -1.34, "ωB97M-V": -1.27}, "agreement": "The 5 functionals agree on the sign. They span 0.35 eV, or 26% of r²SCAN+rVV10's value.", "the_same_from_half_of_[AlMe2Cl]2_eV": {"r²SCAN+rVV10": -0.62, "rev-vdW-DF2": -0.5, "RPBE-D3": -0.41, "HSE06-D3": -0.63, "ωB97M-V": -0.58}, "log10_of_the_desorption_rate_per_s": {"about": "Only an estimate, which takes the binding energy for the barrier. Its prefactor of 1e16 per second is assumed, and could be off by two or three powers of ten. Each 0.1 eV of error in the energy is about another, and r²SCAN+rVV10 mostly binds too strongly, so the true rate is probably higher, and may lie outside the range. A reaction may come first.", "150 °C": {"r²SCAN+rVV10": 0, "range_over_the_functionals": [0, 4]}, "300 °C": {"r²SCAN+rVV10": 4, "range_over_the_functionals": [4, 7]}}, "in_r²SCAN+rVV10": {"geometry": {"about": "A bond here is a distance within 0.4 Å of the sum of two covalent radii, or 0.3 Å with H.", "binding": "Its Al is bonded to 1 O of the surface. It accepts 1 hydrogen bond.", "bonds_to_the_surface": {"adsorbate Al (which had bonds to 2 C and 1 Cl) to surface O (which had bonds to 1 H and 1 Si)": {"ang": [1.95], "bond_index_ICOBI": [0.36]}}, "hydrogen_bonds_ang": [{"surface O–H···Cl": 2.11}], "height_of_its_lowest_Al_over_the_outermost_O_ang": 1.95, "its_most_changed_bonds_free_and_adsorbed_ang": {"Al–Cl": [[2.112, 2.204]], "Al–C": [[1.937, 1.959], [1.937, 1.945]]}, "angles_free_and_adsorbed_deg": {"at its bonded Al": [[116.4, 116.5, 127.1], [110.0, 112.9, 124.4]]}, "largest_move_in_the_slab_but_for_H_ang": {"O": 0.52}, "shortest_distance_to_its_periodic_images_ang": 8.15}, "parts_of_the_energy_eV": {"straining_the_slab": 0.47, "straining_the_adsorbate": 0.34, "joining_the_two_in_those_shapes": -2.15}, "rVV10's_term_within_the_whole_eV": -0.31, "bader_charges_e": {"net_on_the_adsorbate's_atoms": 0.06, "at_its_closest_bonds_before_and_after": {"adsorbate Al (which had bonds to 2 C and 1 Cl)": [2.36, 2.43], "surface O (which had bonds to 1 H and 1 Si)": [-1.5, -1.58]}}, "dipole_of_the_free_adsorbate_debye": 2.09, "shift_of_the_vacuum_level_on_adsorption_eV": 0.38, "structure": {"about": "In Å, from the slab's nearest atom, with z along the outward normal.", "cell_ang": [[12.878, 0.0, 0.0], [-6.439, 11.153, 0.0], [0.0, 0.0, 30.0]], "adsorbate": ["Al 0.42 0.16 1.90", "C -1.19 -0.49 2.78", "H -1.09 -0.49 3.87", "H -1.44 -1.51 2.49", "H -2.06 0.14 2.55", "C 1.11 1.98 2.06", "H 0.32 2.71 2.29", "H 1.63 2.34 1.16", "H 1.84 2.04 2.87", "Cl 2.08 -1.29 1.97"], "nearest_atoms_of_the_slab": ["O 0.00 0.00 0.00", "H 3.17 0.14 0.87", "H -0.21 -0.97 -0.19", "H 3.84 2.30 0.04", "O 0.92 2.03 -1.42", "H -1.32 -2.79 -0.07", "O 3.69 0.60 0.17", "H -0.90 3.94 -0.03", "O -1.34 2.27 -0.04", "H 1.55 5.12 0.12", "O -0.37 -2.54 -0.10", "O 4.20 3.19 -0.19", "Si -0.42 1.29 -0.95", "H -2.30 2.05 -0.01", "O 2.50 5.33 0.09", "O -0.46 4.79 -0.22", "Si 3.41 4.40 -0.91", "H 4.71 -2.50 -0.04", "H -4.56 0.74 -0.05", "O -3.20 -3.20 -0.25", "O 1.88 -2.65 -1.44", "O 2.46 3.98 -2.16", "O -4.16 1.60 -0.26", "O 5.14 -1.65 -0.27", "Si 4.42 -0.36 -0.92", "H 3.38 -4.39 0.11"]}}, "orbital_levels_from_the_vacuum_eV": {"about": "A thin slab's edges differ from a thick crystal's, and may be those of either face. An empty level within 1.2 eV of the vacuum is left out.", "r²SCAN+rVV10": {"clean_slab_over_the_whole_zone": {"highest_filled": -8.37, "lowest_empty": -1.91}, "free_adsorbate": {"highest_filled": -6.88}, "with_the_adsorbate_on_the_mesh": {"highest_filled": -6.73, "lowest_empty": -2.26, "shares_of_those_on_the_adsorbate": [0.97, 0.01]}}, "HSE06": {"clean_slab_over_the_whole_zone": {"highest_filled": -9.29, "lowest_empty": -1.64}, "free_adsorbate": {"highest_filled": -7.51}, "with_the_adsorbate_on_the_mesh": {"highest_filled": -7.33, "lowest_empty": -1.99, "shares_of_those_on_the_adsorbate": [0.97, 0.01]}}}, "runs_below": "They are those on the slab with its adsorbate, and any that ran out of memory. The references' had like inputs, and are left out with their warnings. The first steps were stopped after six on purpose, which the DFT code can call a failure.", "run_times": ["relaxations with a learned potential, and not DFT (157 atoms): 45 s on one shared H100.", "search for poses with the learned potential PET-MAD-S 1.6.0 and D3 (157 atoms): 2,219 s on 16 vCPUs (AMD EPYC).", "r²SCAN+rVV10 first steps from several poses in the DFT code, 3 runs (157 atoms): 230 to 404 s each on 8 vCPUs (AMD EPYC).", "r²SCAN+rVV10 relaxation, 4 runs (157 atoms): 48 to 140 s each on 8 vCPUs (AMD EPYC).", "r²SCAN+rVV10 single point, 2 runs (157 atoms): 177 to 326 s each on 8 vCPUs (AMD EPYC).", "rev-vdW-DF2 and RPBE single points (157 atoms): 32 s on 8 vCPUs (AMD EPYC).", "HSE06 single point (157 atoms): 14 s on one H200.", "ωB97M-V single point (157 atoms): 28 s on one H200.", "run in the DFT code that needed more memory: 62 s on 8 vCPUs (AMD EPYC)."]}